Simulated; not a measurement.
{"material": "YPtIn", "space_group": "P-62m (189)", "method": "Plane-wave PAW DFT in our DFT code, on a perfect, fully ordered crystal, which may really be disordered, or stable only at another pressure or temperature. The main method, r²SCAN, relaxed it at 0 K within its space group, and searched its primitive cell for a lower electronic or magnetic state. Its Fermi surface is in r²SCAN, PBEsol, LAK (the meta-GGA of Lebeda, Aschebrock and Kümmel), HSE06 and r²SCAN with spin–orbit coupling, all from that structure and any moments, with no further search. Spin–orbit coupling is left out unless it's named. The interpolated bands were cut into sheets at a row of energies, for a thermal mean at 295 K, and Chambers's formula was summed over the electrons' semiclassical orbits on them, without magnetic breakdown. Except in any section on phonons, the scattering isn't calculated. Every state is assumed to have either the same mean free path λ or the same relaxation time, whose size then cancels from the weak-field Hall coefficient. In r²SCAN, PBEsol, LAK, HSE06 and r²SCAN with spin–orbit coupling the sheets are the program's coarser ones, since the run with the usual ones failed. The Hall tensors for assumed scattering in r²SCAN, PBEsol, LAK, HSE06 and r²SCAN with spin–orbit coupling, at 295 K, and any bands' parts of them, come instead from further runs, in which our own code summed the weak-field limit of Chambers's formula over the sheets' triangles, with no orbits. Those sheets were cut at the usual accuracy, though in PBEsol, LAK, HSE06 and r²SCAN with spin–orbit coupling without the program's optional refinement.", "definitions": "The Hall tensor R is that of E = (R B) × J, and is negative for electrons. Its mean is a third of its trace. The Hall density is 1/|eR|, from that mean, and counts the carriers only for a single round pocket. ρλ is the resistivity times an equal path, and its mean is that of the mean conductivity. The Hall mobility is the size of the mean R over the mean resistivity, so in an anisotropic metal it mixes directions. It's left out where the anisotropy is extreme, or puts it above the mobility for every choice of axes. The ballistic conductance is per area of the named plane. x lies along a, y in the plane of a and b, and z at right angles to both.", "tests": "Our tests, as shares of a Hall tensor's largest component (or of 0.5e-10 m³/C, if that is more), for assumed scattering: in the main method, finer meshes and sheets moved about 4,000 metals' tensors at 0 K by a median 0.3%, about one in 100 by over 10%, and the worst by 56%. Our own sum over the triangles stands in for the orbits where the usual sheets failed, where ρλ differs over tenfold between directions, or where the tensors at 0 and 295 K lie very far apart. In PBEsol, VASP with BoltzTraP2 repeated 131 cells of up to 8 atoms within a median 2.5% for equal paths and 5% for equal times, though a tenth were over about 20% off, and the worst 73%. The finer settings moved the mean transverse magnetoresistance at 100 T nm by a median 0.3% of itself and up to 20%, where it's over 0.001%. HSE06's k-mesh is twice as coarse as the others', and neither it nor the phonons' meshes were tested.", "lab_check": "Our Hall coefficients missed their lab check, which was fixed beforehand for equal paths. In 15 nonmagnetic compounds at room temperature, two of them silicides and none an aluminide, the main method's differed from the measured ones by a median 59%, with one sign wrong, and 5 of 14 elements' signs were wrong too. For equal times the compounds' differed by 57%, with no sign wrong. With the phonons' own scattering they differed by 39%, with no sign wrong, in the 14 that gave a value. Most of the measurements are of films or were read off figures, and three doubtful ones were left out. Other studies of three of our worst misses, which we looked for only afterwards, differ from those used by up to tenfold and lie nearer to ours, so these figures may overstate our errors up to twofold.", "series": ["Crystals in P-62m with 3 In, 1+2 Pt and 3 X in the primitive cell: Hall coefficients", "Crystals in P-62m with 3 In, 3 Y and 1+2 X in the primitive cell: Hall coefficients"], "doubts": ["Some of these results are doubtful; see the notes after them."], "with_the_phonons'_scattering": "Its phonons weren't calculated, so its stability is unchecked too.", "Hall_coefficient_at_295_K_for_assumed_scattering_1e-10_m3_C": {"r²SCAN": {"equal_mean_free_paths": {"field along a": 2.34, "field along c": 9.72, "mean": 4.8}, "equal_relaxation_times": {"field along a": 2.51, "field along c": 14.8, "mean": 6.6}}, "PBEsol": {"equal_mean_free_paths": {"field along a": 2.53, "field along c": 11.1, "mean": 5.39}, "equal_relaxation_times": {"field along a": 2.6, "field along c": 16.9, "mean": 7.35}}, "LAK": {"equal_mean_free_paths": {"field along a": 2.38, "field along c": 9.37, "mean": 4.71}, "equal_relaxation_times": {"field along a": 2.4, "field along c": 14.4, "mean": 6.39}}, "HSE06": {"equal_mean_free_paths": {"field along a": 2.1, "field along c": 9.37, "mean": 4.52}, "equal_relaxation_times": {"field along a": 2.25, "field along c": 15.0, "mean": 6.5}}, "r²SCAN with spin–orbit coupling": {"equal_mean_free_paths": {"field along a": 2.08, "field along c": 10.6, "mean": 4.91}, "equal_relaxation_times": {"field along a": 3.32, "field along c": 15.9, "mean": 7.5}}}, "its_mean_for_equal_paths": {"sign": "All 5 methods with a value have it positive, though they share that assumption.", "range_across_methods_1e-10_m3_C": 0.87, "as_percent_of_their_mean_size": 18.0}, "from_that_mean": {"r²SCAN": {"sign": "as of holes", "Hall_density_1e22_per_cm3": 1.3, "Hall_density_per_atom": 0.282, "Hall_mobility_for_each_nm_of_path_cm2_V_s": 3.18}, "PBEsol": {"sign": "as of holes", "Hall_density_1e22_per_cm3": 1.16, "Hall_density_per_atom": 0.251, "Hall_mobility_for_each_nm_of_path_cm2_V_s": 3.54}, "LAK": {"sign": "as of holes", "Hall_density_1e22_per_cm3": 1.33, "Hall_density_per_atom": 0.288, "Hall_mobility_for_each_nm_of_path_cm2_V_s": 3.15}, "HSE06": {"sign": "as of holes", "Hall_density_1e22_per_cm3": 1.38, "Hall_density_per_atom": 0.299, "Hall_mobility_for_each_nm_of_path_cm2_V_s": 3.02}, "r²SCAN with spin–orbit coupling": {"sign": "as of holes", "Hall_density_1e22_per_cm3": 1.27, "Hall_density_per_atom": 0.276, "Hall_mobility_for_each_nm_of_path_cm2_V_s": 2.72}}, "by_band_in_r²SCAN_for_equal_paths": {"about": "The bands near the Fermi level, upwards in energy, but for those with next to no part. Two that a screw axis sticks together on a face of the zone count as one.", "bands": [{"percent_of_the_conductivity": 2.2, "part_of_the_mean_Hall_coefficient_1e-10_m3_C": 1.23}, {"percent_of_the_conductivity": 25.9, "part_of_the_mean_Hall_coefficient_1e-10_m3_C": 2.06}, {"percent_of_the_conductivity": 20.3, "part_of_the_mean_Hall_coefficient_1e-10_m3_C": 0.581}, {"percent_of_the_conductivity": 30.9, "part_of_the_mean_Hall_coefficient_1e-10_m3_C": 0.938}, {"percent_of_the_conductivity": 19.0, "part_of_the_mean_Hall_coefficient_1e-10_m3_C": 0.395}, {"percent_of_the_conductivity": 1.8, "part_of_the_mean_Hall_coefficient_1e-10_m3_C": -0.409}]}, "magnetoresistance": {"about": "The rise of the resistivity in a field, in % and to no finer than 0.001, for equal paths. It depends only on the field times the path. A mean is over fields and currents along x, y and z. These values have no lab check.", "transverse_mean": {"r²SCAN": {"100 T nm": 2.3, "1000 T nm": 49.0}, "PBEsol": {"100 T nm": 2.4, "1000 T nm": 52.0}, "LAK": {"100 T nm": 2.3, "1000 T nm": 48.0}, "HSE06": {"100 T nm": 2.5, "1000 T nm": 50.0}, "r²SCAN with spin–orbit coupling": {"100 T nm": 2.3, "1000 T nm": 48.0}}, "longitudinal_mean": {"r²SCAN": {"100 T nm": 1.1, "1000 T nm": 18.0}, "PBEsol": {"100 T nm": 1.1, "1000 T nm": 19.0}, "LAK": {"100 T nm": 1.1, "1000 T nm": 18.0}, "HSE06": {"100 T nm": 1.2, "1000 T nm": 18.0}, "r²SCAN with spin–orbit coupling": {"100 T nm": 1.1, "1000 T nm": 17.0}}, "in_r²SCAN_at_100_T_nm": {"field along x": {"current along x": 1.5, "current along y": 3.6, "current along z": 1.4}, "field along y": {"current along x": 3.6, "current along y": 1.5, "current along z": 1.4}, "field along z": {"current along x": 2.0, "current along y": 2.0, "current along z": 0.19}}}, "Fermi_surface": {"r²SCAN": {"rho_lambda_1e-16_ohm_m2": {"along a": 21.2, "along c": 9.58, "mean": 15.1}, "mean_speed_1e5_m_s": 4.86, "ballistic_conductance_1e15_S_m2": {"(0001)": 0.613, "(10-10)": 0.371, "(11-20)": 0.377, "(10-11)": 0.604}}, "PBEsol": {"rho_lambda_1e-16_ohm_m2": {"along a": 21.7, "along c": 9.53, "mean": 15.2}, "mean_speed_1e5_m_s": 4.56, "ballistic_conductance_1e15_S_m2": {"(0001)": 0.615, "(10-10)": 0.365, "(11-20)": 0.369, "(10-11)": 0.603}}, "LAK": {"rho_lambda_1e-16_ohm_m2": {"along a": 21.1, "along c": 9.43, "mean": 14.9}, "mean_speed_1e5_m_s": 4.97, "ballistic_conductance_1e15_S_m2": {"(0001)": 0.626, "(10-10)": 0.376, "(11-20)": 0.381, "(10-11)": 0.612}}, "HSE06": {"rho_lambda_1e-16_ohm_m2": {"along a": 21.1, "along c": 9.44, "mean": 15.0}, "mean_speed_1e5_m_s": 5.65, "ballistic_conductance_1e15_S_m2": {"(0001)": 0.62, "(10-10)": 0.371, "(11-20)": 0.377, "(10-11)": 0.611}}, "r²SCAN with spin–orbit coupling": {"rho_lambda_1e-16_ohm_m2": {"along a": 26.5, "along c": 11.0, "mean": 18.1}, "mean_speed_1e5_m_s": 4.47, "ballistic_conductance_1e15_S_m2": {"(0001)": 0.531, "(10-10)": 0.299, "(11-20)": 0.302, "(10-11)": 0.515}}}, "at_0_K": {"Hall_coefficient_1e-10_m3_C": {"r²SCAN": {"equal_mean_free_paths": {"field along a": 4.5, "field along c": 8.3, "mean": 5.77}, "equal_relaxation_times": {"field along a": 2.63, "field along c": 14.2, "mean": 6.47}}}, "largest_change_of_a_component_with_finer_meshes_and_sheets_in_r²SCAN": {"equal_mean_free_paths": {"1e-10_m3_C": 0.034, "percent_of_the_largest_component": 0.4}, "equal_relaxation_times": {"1e-10_m3_C": 0.02, "percent_of_the_largest_component": 0.1}}}, "copper_calculated_likewise": {"Hall_coefficient_at_295_K_1e-10_m3_C": {"with_the_phonons'_scattering": {"r²SCAN": -0.399, "PBEsol": -0.389, "RPBE": -0.477}, "equal_mean_free_paths": {"r²SCAN": -0.357, "PBEsol": -0.358, "LAK": -0.35, "HSE06": -0.375}, "equal_relaxation_times": {"r²SCAN": -0.452, "PBEsol": -0.453, "LAK": -0.444, "HSE06": -0.472}}, "transverse_magnetoresistance_at_100_T_nm_percent": {"r²SCAN": 0.027, "PBEsol": 0.027, "LAK": 0.027, "HSE06": 0.028}}, "structure_in_r²SCAN": {"conventional_cell": {"lengths_A": [7.6279, 7.6279, 3.8739], "angles_deg": [90.0, 90.0, 120.0]}, "primitive_vectors_A": [[7.6279, 0.0, 0.0], [-3.8139, 6.6059, 0.0], [0.0, 0.0, 3.8739]], "fractional_sites": [["Y", 0.4069, 0.0, 0.0], ["Y", 0.0, 0.4069, 0.0], ["Y", 0.5931, 0.5931, 0.0], ["Pt", 0.0, 0.0, 0.0], ["Pt", 0.3333, 0.6667, 0.5], ["Pt", 0.6667, 0.3333, 0.5], ["In", 0.7408, 0.0, 0.5], ["In", 0.0, 0.7408, 0.5], ["In", 0.2592, 0.2592, 0.5]]}, "notes_on_the_results": {"doubts": ["In HSE06 the program warned of a possible lower state, with a gap or unpaired spins, though true metals can get that warning too. None was searched for.", "In r²SCAN its ρλ differs 2.2-fold between directions, so a polycrystal's Hall coefficient can lie far from this mean."]}, "run_times": ["r²SCAN relaxation of the crystal, with a search for lower electronic states, in our DFT code (9 atoms): 184 s on 32 vCPUs (Intel Xeon).", "r²SCAN Fermi sheets at 295 K, with their orbits in a magnetic field, in our DFT code, in which at least one calculation stopped for want of memory: 134 s on 16 vCPUs (AMD EPYC 9755).", "r²SCAN Fermi sheets at 295 K, with their orbits in a magnetic field, in our DFT code (9 atoms): 139 s on 16 vCPUs (AMD EPYC 9755).", "r²SCAN Fermi sheets at 0 K, with their orbits in a magnetic field, in our DFT code, 2 runs (9 atoms): 32 to 97 s each on 16 vCPUs (AMD EPYC, AMD EPYC 9755).", "PBEsol Fermi sheets at 295 K, with their orbits in a magnetic field, in our DFT code, in which at least one calculation stopped for want of memory: 56 s on 16 vCPUs (AMD EPYC 9R45).", "PBEsol Fermi sheets at 295 K, with their orbits in a magnetic field, in our DFT code (9 atoms): 42 s on 16 vCPUs (Intel Xeon).", "LAK Fermi sheets at 295 K, with their orbits in a magnetic field, in our DFT code, in which at least one calculation stopped for want of memory: 187 s on 16 vCPUs (AMD EPYC 9755).", "LAK Fermi sheets at 295 K, with their orbits in a magnetic field, in our DFT code (9 atoms): 68 s on 16 vCPUs (AMD EPYC 9755).", "HSE06 Fermi sheets at 295 K, with their orbits in a magnetic field, in our DFT code, in which at least one calculation stopped for want of memory: 99 s on 16 vCPUs (AMD EPYC 9R45).", "HSE06 Fermi sheets at 295 K, with their orbits in a magnetic field, in our DFT code (9 atoms): 40 s on 16 vCPUs (AMD EPYC 9R45).", "r²SCAN with spin–orbit coupling Fermi sheets at 295 K, with their orbits in a magnetic field, in our DFT code, in which at least one calculation stopped for want of memory: 273 s on 16 vCPUs (AMD EPYC 9755).", "r²SCAN with spin–orbit coupling Fermi sheets at 295 K, with their orbits in a magnetic field, in our DFT code (9 atoms): 232 s on 16 vCPUs (Intel Xeon).", "r²SCAN Fermi sheets at 295 K, for the sum over their triangles, in our DFT code (9 atoms): 177 s on 16 vCPUs (AMD EPYC).", "PBEsol Fermi sheets at 295 K, for the sum over their triangles, in our DFT code (9 atoms): 108 s on 16 vCPUs (Intel Xeon).", "LAK Fermi sheets at 295 K, for the sum over their triangles, in our DFT code (9 atoms): 41 s on 16 vCPUs (AMD EPYC).", "HSE06 Fermi sheets at 295 K, for the sum over their triangles, in our DFT code (9 atoms): 229 s on 16 vCPUs (Intel Xeon).", "r²SCAN with spin–orbit coupling Fermi sheets at 295 K, for the sum over their triangles, in our DFT code (9 atoms): 538 s on 16 vCPUs (Intel Xeon)."]}